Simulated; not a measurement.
{"formula": "Rb2NaUCl8", "space_group": "P2/m", "property": "effective masses", "method": {"name": "r²SCAN+U without spin–orbit coupling or phonons, as the bare bands' conductivity masses, averaged over each edge's carriers at 300 K", "program": "The DFT code and BoltzTraP2 26.3.1"}, "notes": ["A carrier's mass is the harmonic mean over directions.", "The distance to the next band is the least at one k-point, among the states within 0.1 eV of the edge.", "A density-of-states mass is that of one band with both spins which would hold as many carriers.", "The moments are held in their order, which a real crystal may have lost at 300 K. Another order, even of nearly the same energy, can halve or double a heavy mass.", "Values are capped at 50 mₑ. A heavier mass is only rough, and the interpolation's noise can make it far too light.", "These masses can depend strongly on the U, and with the same U two codes differed by a quarter in one of our tests. Real carriers in such a crystal may hop as small polarons, which are left out.", "In reality an actinide's 5f bands are much changed by spin–orbit coupling and by correlation, which are left out, so the figures for any edge that is made of them are only a rough guide.", "Coordinates of k are in the reciprocal axes of the conventional cell.", "The remaining notes are on the crystal's structure and ground state.", "The ground state's moments on uranium are the spins alone, without the orbital moments that spin–orbit coupling brings. The real moments on uranium, and their order, may be quite different, or they may vanish.", "In our tests on UO₂, CeO₂ and CeF₃, the gap in r²SCAN+U was about 1 to 3 eV too narrow (against the measured gaps in Chen and Kaltsoyannis, J. Phys. Chem. C 126, 11426, 2022; Lukens et al., Chemical Science, 2023; and Itoh et al., Journal of Luminescence, 2009).", "With spin–orbit coupling a gap in r²SCAN+U is usually too narrow, so it needn't be nearer the real one than the gap without.", "r²SCAN+U can choose the wrong magnetic order, or give one to a crystal that really has none."], "caution": "Some of these results are doubtful; see the notes after them.", "values": {"electron_mass_mₑ": 24, "electron_masses_by_direction_mₑ": {"at 2° from [101]": 9.0, "at 7° from [10−1]": "over 50", "along b": "over 50"}, "electron_density_of_states_mass_mₑ": 12, "effective_density_of_conduction_states_at_300_K_per_cm3": 1e+21, "conduction_bottom_at": "zone-boundary point k = (0, 0, 0.5)", "distance_to_the_next_conduction_band_of_its_spin_eV": 0.0, "distance_to_the_conduction_bottom_of_the_other_spin_eV": 0.45, "hole_mass_mₑ": 13, "hole_masses_by_direction_mₑ": {"along [10−1]": 4.6, "at 9° from [101]": "over 50", "along b": "over 50"}, "hole_density_of_states_mass_mₑ": 14, "effective_density_of_valence_states_at_300_K_per_cm3": 1.3e+21, "valence_top_at": "zone-boundary point k = (0.5, 0.5, −0.5)", "distance_to_the_next_valence_band_of_its_spin_eV": 0.06, "distance_to_the_valence_top_of_the_other_spin_eV": 0.0}, "structure": {"cell": {"a": 6.321, "b": 9.49, "c": 7.423, "beta": 93.13}, "sites": [["Rb", "2i", 0, 0.2308, 0], ["Na", "1g", 0.5, 0, 0.5], ["U", "1h", 0.5, 0.5, 0.5], ["Cl", "2m", 0.2446, 0, 0.2226], ["Cl", "2n", 0.2769, 0.5, 0.2023], ["Cl", "4o", 0.2686, 0.3091, 0.622]], "relaxed_in": "r²SCAN+U (U = 1 eV on uranium)", "starting_structure": "a calculated one from the Alexandria database"}, "ground_state": {"method": "r²SCAN+U", "program": "dft", "energy_above_hull_meV_per_atom": 92, "magnetic_order": "ferromagnetic", "kind_of_order_is_decided_in_this_method": false}, "notes_on_the_results": {"notes": ["Electrons, whose edge lies at the zone-boundary point k = (0, 0, 0.5): 8.99 mₑ at 2° from [101], 80 at 7° from [10−1] and 380 along b, with a harmonic mean of 23.7. Their density-of-states mass, that of one band with both spins which would hold as many carriers as all their valleys do, is 11.9 mₑ. At the edge's own wavevector, the next band of its spin lies 0.06 eV higher. Among the states within 0.1 eV of the edge, that vertical distance falls to zero. The other spin's edge lies about 0.45 eV higher.", "Holes, whose edge lies at the zone-boundary point k = (0.5, 0.5, −0.5): 4.61 mₑ along [10−1], 170 at 9° from [101] and 3700 along b, with a harmonic mean of 13.5. Their density-of-states mass, that of one band with both spins which would hold as many carriers as all their valleys do, is 14.1 mₑ. At the edge's own wavevector, the next band of its spin lies 0.22 eV lower. Among the states within 0.1 eV of the edge, that vertical distance falls to about 0.06 eV. The other spin's edge lies at about the same level.", "The gap of these bands, 1.18 eV, is well under HSE06's, 2.29, so their edges may be other states than the real ones, or have other shapes.", "The remaining notes are on the crystal's structure and ground state.", "The magnetic order is undecided, since the lowest states are too close to rank with confidence."], "on_the_method": {"known_error": "We have no test on magnets or on bands as narrow as its electrons' and holes', whose masses depend strongly on the functional and the U, and whose real carriers often hop as small polarons."}}, "run_times": {"this_property": ["r²SCAN+U single point with band energies, 4 runs (12 atoms, 80 k-points, spin-polarised): from 58 s (bands at 42 k-points) to 2.0 min (bands at 264 k-points) on 16 vCPUs (Intel Xeon), summing to 6.6 min.", "BoltzTraP2, band interpolation and Boltzmann transport (12 atoms, 19 bands, 266 irreducible k-points): 7 s on 4 vCPUs (AMD EPYC).", "Together these used 1.8 vCPU-hours."]}}